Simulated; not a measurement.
{"formula": "TiCoIrPt", "space_group": "Pmmm", "property": "magnetic ground state among collinear orders", "method": {"name": "r²SCAN", "program": "dft", "known_error": "On metals of V to Ni other than oxides and halides in our tests, it told rightly whether a magnet has a net moment or is an antiferromagnet in 82 of 96, made strong magnets' net moments 14% too large on average, and gave moments to 13 of 22 that have no magnetic order. Its competing phases and elements may have used any of our builds. Put on one zero, their energies agreed within 0.13 meV per atom in nine of ten, but about one magnetic run in fifty ended in another state."}, "notes": ["The moments are spins alone, and a site's is that within a sphere whose radius is about 0.4 of its atom's shortest bond.", "The values with spin–orbit coupling rest on a further run, with no atom moved and the spins started along c. All the others leave it out.", "Plain r²SCAN's moments in the antiferromagnetic metals that we tested were about right where the measured ones are large, but 1 to 2 μB too high where those are about 2 μB or less. Plain r²SCAN also gives moments, small or large, to many metals that have no magnetic order."], "caution": "Some of these results are doubtful; see the notes after them.", "structure": {"cell": {"a": 3.671, "b": 3.872, "c": 3.886}, "sites": [["Ti", "1a", 0, 0, 0], ["Co", "1g", 0, 0.5, 0.5], ["Ir", "1f", 0.5, 0.5, 0], ["Pt", "1d", 0.5, 0, 0.5]], "relaxed_in": "r²SCAN", "starting_structure": "a calculated one from the Alexandria database"}, "values": {"magnetic_order": "antiferromagnetic", "kind_of_order_is_decided_in_this_method": true, "net_moment_μB_per_formula_unit": 0.0, "site_moments_μB": {"Co": [1.74, -1.74]}, "with_spin_orbit": {"sizes_of_spin_moments_μB": {"Co": 1.72}}, "without_it_on_the_same_k_points": {"sizes_of_spin_moments_μB": {"Co": 1.74}}, "list_of_orders": [{"order": "the ground state's order (spins opposed in none of the Co–Co pairs at 3.69 Å, all at 3.87 Å and all at 3.89 Å)", "energy_meV_per_magnetic_atom": -37}, {"order": "parallel spins", "energy_meV_per_magnetic_atom": 0}, {"order": "spins opposed in none of the Co–Co pairs at 3.69 Å, none at 3.87 Å and all at 3.89 Å", "energy_meV_per_magnetic_atom": 2.2}, {"order": "spins opposed in all of the Co–Co pairs at 3.69 Å, none at 3.87 Å and none at 3.89 Å", "energy_meV_per_magnetic_atom": 12.2}]}, "ground_state": {"method": "r²SCAN", "program": "dft", "energy_above_hull_meV_per_atom": 0}, "notes_on_the_results": {"notes": ["By their coarse meshes of k-points, the list's energies can be several meV off.", "Spins are parallel out to 3.67 Å, and opposed in all of the Co–Co pairs at 3.88 Å and in all at 5.34 Å. The spins form alternating (011) layers, 2.7 Å apart.", "This is the lowest state found from ten collinear starts. The list's distances and energies, per Co, are from rougher runs with fewer k-points, on the structure relaxed from parallel spins. With the two compared states relaxed and with the full k-points, this state lies 39 meV per Co below parallel spins. The list leaves out further states, from +35 up."]}}